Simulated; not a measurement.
{"formula": "In2Ga2Ge", "space_group": "P4/mbm", "property": "electric field gradients and quadrupole couplings", "method": {"name": "r²SCAN", "program": "dft", "known_error": "In our tests on 74 crystals, 83 quadrupole couplings of various elements lay typically 10% from the measured ones, and within 25% four times in five, though small ones can be far off."}, "notes": ["The gradients are for atoms at rest. Vzz is the tensor's principal value of largest size. A coupling is the size of eQVzz/h, for the isotope's tabulated quadrupole moment Q (Stone, IAEA, INDC(NDS)-0833, 2021).", "Spin–orbit coupling is left out, which can move the gradients at and beside In. In our tests it moved some heavy elements' by next to nothing, and Bi's in Bi₂Se₃ by over half."], "caution": "Some of these results are doubtful; see the notes after them.", "structure": {"cell": {"a": 6.832, "c": 4.803}, "sites": [["In", "4g", 0.18, 0.68, 0], ["Ga", "4h", 0.366, 0.866, 0.5], ["Ge", "2b", 0, 0, 0.5]], "relaxed_in": "r²SCAN", "starting_structure": "a calculated one from the Alexandria database"}, "values": {"sites": {"In": {"Vzz_1e21_V_per_m2": 5.43, "asymmetry": 0.27, "isotope": "115In", "quadrupole_coupling_size_MHz": 101, "highest_NQR_line_MHz": 16.8}, "Ga": {"Vzz_1e21_V_per_m2": 3.76, "asymmetry": 0.75, "Vzz_axis": "along c", "isotope": "69Ga", "quadrupole_coupling_size_MHz": 15.6, "highest_NQR_line_MHz": 8.48}, "Ge": {"Vzz_1e21_V_per_m2": 6.26, "asymmetry": 0.0, "isotope": "73Ge", "quadrupole_coupling_size_MHz": 29.7, "highest_NQR_line_MHz": 4.94}}}, "ground_state": {"method": "r²SCAN", "program": "dft", "energy_above_hull_meV_per_atom": 168, "magnetic_order": "none"}, "notes_on_the_results": {"notes": ["By Löwdin's projections, Ga's p orbital along the axis of Vzz holds 0.64 electrons, and the two across it 0.64 each on average. These counts move charge from anions to cations, so they compare only between sites with like neighbours, and to about 0.03 electron. In our tests an imbalance of under 0.2 electron followed the gradient poorly.", "At In and Ge, a coarser mesh of k-points may change the gradient by up to a quarter, or by 0.04 × 10²¹ V/m² where it is small."]}, "run_times": {"this_property": ["r²SCAN single point with electric field gradients, 2 runs (10 atoms): 7 s (882 k-points) and 11 s (1,764 k-points) on 16 vCPUs (AMD EPYC).", "r²SCAN single point (10 atoms, 384 k-points): 52 s on 4 vCPUs (Intel Xeon).", "Together these used 8.3 vCPU-minutes."]}}